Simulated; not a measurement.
{"formula": "TlFeSe2", "space_group": "C2/m", "property": "lattice thermal conductivity", "of": {"temperature_K": 300}, "method": {"name": "the phonons' Boltzmann equation with three-phonon, four-phonon and isotope scattering but none by spins, and wave-like tunnelling between branches, on forces from r²SCAN+rVV10", "program": "The DFT code, phono3py 4.13 and FourPhonon 1.3, with our own scripts for the force constants", "known_error": "In our test of r²SCAN near 300 K on 7 crystals with such strongly damped phonons, it was typically a factor of 1.4 from the measured value, and mostly too low. None of those was a metal or a magnet, or held hydrogen."}, "notes": ["The conductivity is a mean over directions, for the perfect lattice as it is at 0 K, whether or not that survives to this temperature.", "The force constants were fitted to the forces in 86 randomly displaced supercells, with Born charges found by perturbation theory with PBEsol+U, on the crystal as relaxed in that, with a U of 3.5 eV on Fe.", "The forces are those of the antiferromagnetic state that was calculated, at 0 K. Heat that the spins carry is left out, and so is their scattering of phonons. That scattering would lower the lattice's part, above all where the spins are disordered. In our test at 300 K, MnF₂, MnO and MnTe, and NiO and Fe₂O₃ with a U, came out at 0.7 to 1.4 times their measured conductivities, but Cr₂O₃ at 3.4 times.", "The strongest bonds set the cubic forces' share, which says little of a loosely held atom.", "The carriers' medians are weighted by the heat that each mode carries, and that of the free path needn't be the product of the other two. These medians follow whichever modes still carry the heat, so more scattering can raise them.", "The carriers' speed along a direction is only its part that way, and the figures that name no direction are of the mean.", "Branches are counted from the lowest at each wavevector.", "The phonons' mesh has 1,430 wavevectors, and a listed mode's share of the heat is that of all its equivalent wavevectors together. The modes nearest Γ also stand for the longer waves that the mesh misses, so their shares, and those of the lowest frequencies, depend on the mesh. The four-phonon rates are sampled at random, so the lifetime and share of a mode that is scattered mostly that way can be far off.", "Tunnelling between branches is in the conductivity, and is left out of the shares of the heat and of the medians.", "An element's sites are numbered in the order in which the structure lists them.", "The heat capacity and the diffusivity too are the vibrations' alone.", "Wavevectors q are in the reciprocal axes of the conventional cell.", "The vibrations are calculated without spin–orbit coupling, which can shift them with such heavy atoms.", "The remaining notes are on the crystal's structure and ground state.", "r²SCAN's large moments can open a gap in a chalcogenide or pnictide of Fe, Co or Ni that is really a metal, as FeSe is, though a real gap may also be over twice as wide.", "r²SCAN+rVV10 can choose the wrong magnetic order, or give one to a crystal that really has none."], "caution": "Some of these results are doubtful; see the notes after them.", "values": {"conductivity_W_per_m_K": 0.67, "conductivity_by_axis_W_per_m_K": {"a": 0.3, "b": 1.4, "c": 0.28}, "principal_conductivities_W_per_m_K": [0.28, 0.32, 1.4], "isotopically_pure_conductivity_W_per_m_K": 0.68, "conductivity_in_100_nm_grains_W_per_m_K": 0.62, "conductivity_by_axis_within_one_100_nm_grain_W_per_m_K": {"a": 0.26, "b": 1.3, "c": 0.25}, "frequency_below_which_heat_is_carried_in_100_nm_grains_cm-1": {"50%": 100, "90%": 267}, "percent_of_heat_by_the_lowest_three_branches_in_100_nm_grains": 26, "lattice_thermal_diffusivity_mm2_per_s": 0.44, "isochoric_heat_capacity_MJ_per_m3_K": 1.53, "heat_carriers": {"median_free_path_nm": 2.7, "median_speed_km_per_s": 1.3, "median_lifetime_ps": 2.0, "percent_of_heat_capacity_that_carries_half_the_heat": 5.5}, "heat_carriers_along_the_best_direction": {"median_speed_km_per_s": 1.4, "median_lifetime_ps": 1.9, "percent_of_heat_capacity_that_carries_half_the_heat": 5.5}, "heat_carriers_along_the_worst_direction": {"median_speed_km_per_s": 0.75, "median_lifetime_ps": 7.5, "percent_of_heat_capacity_that_carries_half_the_heat": 0.34}, "frequency_below_which_heat_is_carried_cm-1": {"50%": 98, "90%": 262}, "percent_of_heat_by_frequency_cm-1": {"0 to 50": 35, "50 to 100": 18, "100 to 150": 22, "150 to 200": 9, "200 to 250": 3, "250 to 300": 11, "over 300": 1}, "percent_of_heat_by_branch": {"1": 10, "2": 9, "3": 11, "4": 0, "5": 1, "6": 2, "7 to 24": 66}, "modes_that_carry_the_most_heat": [{"branch": 3, "at": "q = (1/5, 0, −1/11)", "equivalent_wavevectors": 2, "frequency_cm-1": 13, "speed_km_per_s": 2.1, "lifetime_ps": 36, "percent_of_heat": 1.7}, {"branch": 3, "at": "q = (0, 1/13, 0)", "equivalent_wavevectors": 2, "frequency_cm-1": 14, "speed_km_per_s": 2.8, "lifetime_ps": 22, "percent_of_heat": 1.4}, {"branch": 3, "at": "q = (0, 0, 1/11)", "equivalent_wavevectors": 2, "frequency_cm-1": 11, "speed_km_per_s": 2.2, "lifetime_ps": 29, "percent_of_heat": 1.3}, {"branch": 3, "at": "q = (1/5, 0, 0)", "equivalent_wavevectors": 2, "frequency_cm-1": 14, "speed_km_per_s": 2.2, "lifetime_ps": 25, "percent_of_heat": 1.2}, {"branch": 3, "at": "q = (1/5, 1/13, −1/11)", "equivalent_wavevectors": 4, "frequency_cm-1": 16, "speed_km_per_s": 2.0, "lifetime_ps": 18, "percent_of_heat": 1.2}, {"branch": 1, "at": "q = (1/5, 0, −1/11)", "equivalent_wavevectors": 2, "frequency_cm-1": 4, "speed_km_per_s": 1.1, "lifetime_ps": 93, "percent_of_heat": 1.1}, {"branch": 3, "at": "q = (0, 1/13, 1/11)", "equivalent_wavevectors": 4, "frequency_cm-1": 17, "speed_km_per_s": 2.5, "lifetime_ps": 7.7, "percent_of_heat": 0.7}, {"branch": 2, "at": "q = (1/5, 1/13, 0)", "equivalent_wavevectors": 4, "frequency_cm-1": 11, "speed_km_per_s": 1.4, "lifetime_ps": 19, "percent_of_heat": 0.6}], "heat_capacity_weighted_anharmonic_linewidth_percent_of_frequency": 7.3, "cubic_forces_at_classical_thermal_displacements_percent_of_harmonic": 21, "four_phonon_percent_of_heat_carrying_phonons_scattering": 26, "tunnelling_percent_of_conductivity": 16}, "structure": {"cell": {"a": 12.041, "b": 5.539, "c": 7.12, "beta": 119.16}, "sites": [["Tl", "4i", 0.1744, 0, 0.632], ["Fe", "4g", 0, 0.2486, 0], ["Se", "4i", 0.1771, 0, 0.0895], ["Se", "4i", 0.4592, 0, 0.7075]], "relaxed_in": "r²SCAN+rVV10", "starting_structure": "a measured one from the Crystallography Open Database"}, "ground_state": {"method": "r²SCAN+rVV10", "program": "dft", "energy_above_hull_meV_per_atom": 0, "magnetic_order": "antiferromagnetic"}, "notes_on_the_results": {"notes": ["The direction of the lowest principal value lies 15° from c.", "The conductivity would be 34% higher without four-phonon scattering, and 2% lower in the relaxation-time approximation.", "Our own correction for the longest sound waves, which phono3py's mesh samples poorly, gives 5% of the conductivity.", "The grains' walls are taken to scatter every phonon. The conductivity in grains includes 0.11 W/(m K) of tunnelling, which was calculated again with the walls' scattering added to the modes' widths. The values by axis within one grain include tunnelling.", "Tunnelling isn't calculated again for the mean values without four-phonon scattering and with one isotope of each element, but is held at 0.11 W/(m K).", "By the fitted force constants, the lowest optical mode at Γ is 31 cm⁻¹, moving the atoms mostly along b, with 100% of its kinetic energy on Tl; and the lowest mode of the waves that double the cell, at q = (1/2, 1/2, 1/2), is 11 cm⁻¹, with 78% of its kinetic energy on Tl and 20% on Se (13% on Se1). Under 40 cm⁻¹ the fit can be off by tens of cm⁻¹, and can hide a weak instability. A mode can be low because its atoms are heavy, so these shares needn't show which atom is held most loosely.", "At 300 K its phonons are strongly damped. Heat then also shifts their frequencies, which is left out, and can change the value by a third or more.", "A separate calculation of its harmonic spectrum, by frozen waves, found no imaginary mode at its own wavevectors."]}, "run_times": {"this_property": ["Drawing of randomly displaced supercells: 1 s on 4 vCPUs (AMD EPYC).", "r²SCAN+rVV10 single point, 90 runs (spin-polarised): from 26 s (48 atoms, 6 k-points) to 1.8 min (80 atoms, 6 k-points) on 16 vCPUs (AMD EPYC), summing to 88 min.", "PBEsol+U single point (16 atoms, 30 k-points, spin-polarised): 16 s on 4 vCPUs (AMD EPYC).", "PBEsol+U single point (16 atoms, 192 k-points, spin-polarised): 23 s on 16 vCPUs (AMD EPYC).", "PBEsol+U relaxation, 2 runs (16 atoms, spin-polarised): 15 s (98 k-points, 2 steps) and 22 s (48 k-points, 7 steps) on 16 vCPUs (AMD EPYC).", "PBEsol+U single point with band energies, 2 runs (16 atoms, 98 k-points, spin-polarised): 24 s (bands at 40 k-points) and 26 s (bands at 104 k-points) on 16 vCPUs (AMD EPYC).", "PBEsol+U DFPT permittivity and Born charges with their ground state (16 atoms, 64 k-points, further k-points of its own for the field's response, spin-polarised): 1.8 min on 16 vCPUs (AMD EPYC).", "phono3py and FourPhonon, phonon Boltzmann transport with three-phonon scattering and randomly sampled four-phonon processes, after a fit of force constants to given forces (8 atoms, 1,430 three-phonon q-points): 6.2 min on 16 vCPUs (AMD EPYC).", "Together these used 26 vCPU-hours."]}}